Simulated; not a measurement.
{"material": "amorphous Ti₄₂Al₂₉Hf₂₉ oxide", "nominal_atomic_percent": {"Al": 10.16, "Hf": 10.16, "O": 64.97, "Ti": 14.71}, "how_its_cells_were_made": "The learned potential PET-MAD-S 1.6 cooled 6 melts of about 98 atoms (starting temperature 3700 to 4400 K) at 82 to 96 K/ps, with its pressure corrected to DFT's, to 45% of their starting temperature, and then to 300 K in a few ps. VASP, in r²SCAN+rVV10 without spin, then relaxed each glass's atoms and volume at 0 K. Springs kept the hot anions from pairing. So fast a quench leaves more disorder than a real glass has, and the composition may really crystallise or unmix.", "cells": 6, "density": {"method": "The volume that VASP's r²SCAN+rVV10 gave after the learned potential's quench.", "known_error": "It was 4% from the measured density (root mean square) in 45 oxide glasses and dense films.", "g_per_cm3": 5.52}, "thermal_conductivity": {"method": "Calculated by the harmonic theory of Allen and Feldman, in r²SCAN+rVV10 without spin, by our plane-wave PAW DFT code. That relaxed each cell's atoms again at its volume, to 0.003 eV/Å, and found its force constants by perturbation theory, at 500 eV and Γ. They were interpolated to 4×4×4 wavevectors, with the long-ranged forces of the Born charges. A mode's diffusivity sums its couplings to the others by the heat flux, and we gave that sum's delta function a Gaussian's standard deviation of 1.3 meV, which is four spacings of the lower half of the modes. The modes have Bose–Einstein statistics, and the structure is frozen at every temperature. Anharmonicity, the long free paths of sound waves, any electrons' heat and a film's interfaces are left out.", "known_error": "It usually reads low, and it failed its check on films. For about 55 bulk oxide glasses at room temperature, it gave a median 0.8 of the measured value, and 0.65 to 1.1 for eight in ten. About a quarter of those were measured as diffusivities, which we multiplied by our own heat capacities. For 19 oxide and nitride films the median was 0.8 too, but that range was 0.5 to 1.6, and it predicted the changes between one laboratory's films no better than assuming none. In–Zn and In–Ga–Zn oxides read 0.45 to 0.75, and no oxide of Hf or Zr could be checked. Other temperatures are nearly unchecked, and the cold values can be much lower still, as Si₃N₄'s was at 100 K.", "numerical_tests": "In tests on three to fourteen oxide cells each, other k-points, a higher cutoff or HSE06 moved the value at 300 K by under 2%. Twice the atoms moved Al₂O₃'s by 2%, and SiO₂'s by −1 ± 8%. VASP's force constants, with our own sum, agreed within 3% in two cells.", "cautions": ["Some of these results are doubtful; see the notes after them."], "at_300_k_w_per_m_k": 0.996, "its_standard_error_over_the_cells": 0.02, "by_cell_at_300_k_w_per_m_k": {"1": 0.98, "2": 0.94, "3": 1.08, "4": 0.976, "5": 0.967, "6": 1.03}, "thermal_diffusivity_at_300_k_mm2_per_s": 0.39, "by_temperature_w_per_m_k": {"100 K": 0.411, "150 K": 0.621, "200 K": 0.785, "250 K": 0.907, "300 K": 0.996, "400 K": 1.11, "500 K": 1.18, "600 K": 1.22}, "notes_on_the_results": {"cautions": ["In cell 6, some interpolated modes away from Γ are imaginary, and are left out.", "In cell 6, halving or doubling the Gaussian changes the value at 100 K by 13%."]}}, "minimum_thermal_conductivity": {"method": "Cahill and Pohl's formula, for comparison, with the speeds of sound from Voigt's averages of VASP's r²SCAN+rVV10 elastic constants. For those a learned potential proposed how the ions follow a strain.", "known_error": "For about 75 oxides and nitrides, the value at 300 K was a median 1.0 times the measured one, and 0.7 to 1.6 for eight in ten. Such cells' Young's moduli average about a fifth under the measured ones, so the speeds are probably a tenth low.", "longitudinal_and_transverse_speeds_km_per_s": [5.92, 3.14], "at_300_k_w_per_m_k": 1.1, "at_high_temperature_w_per_m_k": 1.3}, "thermodynamics": {"method": "Our harmonic sums over the same r²SCAN+rVV10 modes of our DFT code, at constant volume.", "known_error": "They weren't checked against measurements. They leave out anharmonicity, expansion, the glass transition and the configurational entropy.", "heat_capacity_j_per_g_k": {"100 K": 0.164, "150 K": 0.265, "200 K": 0.349, "250 K": 0.414, "300 K": 0.463, "400 K": 0.528, "500 K": 0.566, "600 K": 0.589}, "vibrational_entropy_at_300_k_j_per_k_and_mole_of_atoms": 16.9, "zero_point_energy_mev_per_atom": 77.3}, "vibrations": {"method": "Our sums over the same harmonic r²SCAN+rVV10 modes and Allen–Feldman diffusivities of our DFT code, with the cells pooled. A participation ratio is 1 where all atoms share a mode's energy equally.", "known_error": "They weren't checked against measurements. In four cells of various glasses, VASP's wavenumbers agreed within about 5 cm⁻¹ (root mean square). So small a cell describes the lowest band poorly, and overstates a localised mode's participation ratio.", "columns": ["per cent of the modes", "their mean diffusivity in mm²/s", "per cent of the conductivity at 300 K", "their mean participation ratio at Γ", "per cent of the infrared intensity at Γ, by the Born charges of every cell"], "by_wavenumber_per_cm": {"0 to 100": [5.8, 0.641, 13.4, 0.17, 0.6], "100 to 200": [14.5, 0.411, 20.6, 0.32, 3.8], "200 to 300": [15.7, 0.406, 20.4, 0.43, 10.5], "300 to 400": [15.0, 0.384, 16.6, 0.45, 17.9], "400 to 500": [14.1, 0.345, 12.1, 0.42, 20.0], "500 to 600": [12.3, 0.311, 8.1, 0.36, 19.6], "600 to 700": [8.9, 0.288, 4.4, 0.31, 14.3], "700 to 800": [7.0, 0.295, 2.8, 0.27, 7.0], "800 to 900": [5.1, 0.256, 1.4, 0.17, 4.3], "900 to 1000": [1.4, 0.17, 0.2, 0.06, 2.0], "1000 to 1100": [0.1, 0.026, 0.0, 0.03, 0.1]}}, "dielectric_response": {"method": "Perturbation theory in r²SCAN+rVV10 by our DFT code, on a shifted 2×2×2 mesh, with the ions' part from the harmonic modes at Γ. One soft mode can dominate that part in a cell, so these are medians over every cell.", "known_error": "These weren't themselves checked against measurements. In 356 oxide cells both constants were a median 2% above those of a method in VASP, whose static constant erred by about 25% against measured oxides. That one was 1.6 to 1.8 times too high for five of nine films with much La or Zr, and only 0.4 to 0.6 of the four highest measured constants, those of Nb₂O₅, SrTa₂O₆, LaLuO₃ and a bismuth borate.", "electronic_dielectric_constant": 4.4, "static_dielectric_constant": 18.2, "mean_born_charges_e": {"Al": 3.18, "Hf": 5.08, "O": -2.37, "Ti": 4.73}}, "run_times": ["r²SCAN+rVV10 relaxation, perturbation theory with a field and Allen–Feldman sums in our DFT code, 6 runs (97 to 100 atoms): 493 to 624 s each on 16 vCPUs (AMD EPYC)."]}